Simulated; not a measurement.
{"formula": "La5Cu2Al", "space_group": "I4/mcm", "property": "magnetic ordering temperature, exchange couplings and magnons", "method": {"name": "r²SCAN linear response, with a classical Monte Carlo", "program": "The DFT code and UppASD 6.0.2"}, "notes": ["The spins are turned slightly, with all the electrons free to relax, and the energy is mapped on E = −Σ J e·e over pairs of unit vectors, so a positive J favours parallel spins.", "The response is on a k-mesh of 216 points, with 172 empty bands and a smearing of 0.1 eV.", "The model leaves out anisotropy, which can hold a collinear order against a small gain.", "The Curie–Weiss temperature is much rougher than an ordering temperature, and can have the wrong sign where couplings compete.", "A coupling's neighbours are the number of such pairs that an atom of its first site has, on average.", "An element's sites are numbered as they come in the structure."], "caution": "Some of these results are doubtful; see the notes after them.", "values": {"curie_temperature_K": null, "mean_field_temperature_K": null, "curie_weiss_temperature_K": 27, "model_keeps_the_order": false, "magnon_bandwidth_meV": null, "mean_spins_with_what_they_induce_μB": {"La2": 0.19}, "chief_couplings": [{"pair": "La2–La2", "distance_Å": 3.49, "neighbours": 1, "J_meV": 0.61}, {"pair": "La2–La2", "distance_Å": 3.75, "neighbours": 1, "J_meV": 1.4}, {"pair": "La2–La2", "distance_Å": 3.84, "neighbours": 2, "J_meV": 1.81}, {"pair": "La2–La2", "distance_Å": 3.86, "neighbours": 1, "J_meV": -0.02}, {"pair": "La2–La2", "distance_Å": 4.41, "neighbours": 4, "J_meV": 0.18}, {"pair": "La2–La2", "distance_Å": 5.38, "neighbours": 1, "J_meV": -0.34}, {"pair": "La2–La2", "distance_Å": 6.49, "neighbours": 2, "J_meV": 0.25}, {"pair": "La2–La2", "distance_Å": 6.49, "neighbours": 2, "J_meV": 0.03}, {"pair": "La2–La2", "distance_Å": 7.14, "neighbours": 4, "J_meV": -0.2}]}, "structure": {"cell": {"a": 8.3, "c": 13.261}, "sites": [["La", "4c", 0, 0, 0], ["La", "16l", 0.1597, 0.6597, 0.1454], ["Cu", "8h", 0.3781, 0.8781, 0], ["Al", "4a", 0, 0, 0.25]], "relaxed_in": "r²SCAN", "starting_structure": "a calculated one from the Alexandria database"}, "ground_state": {"method": "r²SCAN", "program": "dft", "energy_above_hull_meV_per_atom": 41, "magnetic_order": "ferromagnetic", "kind_of_order_is_decided_in_this_method": false}, "notes_on_the_results": {"notes": ["No d or f shell in it has a moment of over 0.25 μB, so the model takes the atoms with the largest moments for its spins. Such moments needn't act as rigid spins, so its temperatures may be far off.", "In this calculation it is a metal.", "All of one atom's couplings add up to: La2 +6.94 meV. The model fades them out between 7 and 14 Å, and each sum is of the faded ones, though the chief couplings are given whole.", "Cooled in UppASD, the model ends in another collinear order, 0.63 meV per spin below this order. That gain is 15.4% of the cooled state's energy. In that state the La2–La2 pairs at 5.38 Å that are parallel in this order have a mean cosine of −1.00, and the La2–La2 pairs at 7.14 Å that are parallel in this order have a mean cosine of −1.00.", "In a classical Monte Carlo (UppASD) the cooled state orders at 21 K, against 32 K in mean field. Since that state isn't the collinear order that was calculated, neither of its temperatures is given as a value. Couplings from small turns may not hold so far from the calculated order, so they suggest only that turning some spins would lower it. Moments this small change their size as they turn, which the model leaves out, so the temperatures may be wrong by a factor of two or more.", "The remaining notes are on the crystal's structure and ground state.", "The magnetic order is undecided, since a rougher run with opposed spins, which are slight within the atomic spheres, ended near or below parallel spins and wasn't followed up. DFT often gives a metal weak moments that the real one lacks, so this one's may not be real."]}, "run_times": {"this_property": ["r²SCAN single point (16 atoms, 32 k-points, spin-polarised, light settings): 41 s on 4 vCPUs (Intel Xeon).", "r²SCAN single point with exchange couplings (16 atoms, 6×6×6 k-mesh, spin-polarised): 43 min on 16 vCPUs (AMD EPYC).", "UppASD, classical Heisenberg Monte Carlo temperature scan with the model's ground state (8 spins and 780 couplings per cell, supercells of some thousands of spins): 70 s on 16 vCPUs (AMD EPYC).", "Together these used 12 vCPU-hours."]}}